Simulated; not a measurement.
{"formula": "La5AgZn4", "space_group": "P4/mmm", "property": "surface energy and work function", "of": {"face": "(0 0 1)", "terminations": ["La, with Zn at 1.85 Å, La at 3.69 Å and Zn at 5.54 Å beneath it as cut", "Ag, with La at 1.96 Å beneath it as cut"]}, "method": {"name": "r²SCAN on a slab", "program": "dft", "known_error": "In our r²SCAN tests on four faces of Fe and Ni, work functions were 0.25 to 1.0 eV too low, and Fe's mean surface energy matched measurement; other magnets' are untested."}, "notes": ["The slab was started in the crystal's magnetic order, and no other was tried at the face.", "The surface stress is rough: in our test on one face of a metal, it went from 0.8 to 1.9 N/m with the mesh and the thickness.", "The cut breaks 28.1 La–Ag (3.31 Å) and 7.0 La–La (3.93 Å) bonds per nm², for the two new faces together.", "The slab's two sides differ, so its energy and stress are their means, and any pair of numbers is in the order of the terminations.", "The slab is bare and stoichiometric. A learned potential (PET-OMat) chose its cut and starting positions, from which r²SCAN relaxed it, with its middle held. A reconstruction may have been missed, and no other thickness was tried."], "caution": "The crystal's structure or ground state is in some doubt; see the notes after the results.", "structure": {"cell": {"a": 3.772, "c": 18.76}, "sites": [["La", "1a", 0, 0, 0], ["La", "2g", 0, 0, 0.1988], ["La", "2g", 0, 0, 0.3953], ["Ag", "1d", 0.5, 0.5, 0.5], ["Zn", "2h", 0.5, 0.5, 0.1], ["Zn", "2h", 0.5, 0.5, 0.2966]], "relaxed_in": "r²SCAN", "starting_structure": "a calculated one from the Alexandria database", "slab": {"atoms": 10, "thickness_A": 18.8, "surface_cell": {"a": 3.77, "b": 3.77, "gamma": 90.0}}}, "values": {"mean_surface_energy_J_per_m2": 1.0, "work_function_eV": [2.93, 4.05], "mean_tensile_surface_stress_averaged_over_directions_N_per_m": 1.0, "outer_atoms_move_out_from_slab_middle_A": [{"La": -0.12}, {"Ag": -0.02}]}, "ground_state": {"method": "r²SCAN", "program": "dft", "energy_above_hull_meV_per_atom": 0, "magnetic_order": "ferrimagnetic", "kind_of_order_is_decided_in_this_method": false}, "notes_on_the_results": {"notes": ["Another cut of this face gives 0.98 J/m².", "The remaining notes are on the crystal's structure and ground state.", "The magnetic order is undecided, since the lowest states are too close to rank with confidence. DFT often gives a metal weak moments that the real one lacks, so this one's may not be real."]}, "run_times": {"this_property": ["The learned potential PET-OMat, first guess at the structure, which DFT may not use (10 atoms): 9 s on 4 vCPUs (Intel Xeon).", "The learned potential PET-OMat, screening and relaxations of candidate slabs, 3 runs (at most 96 atoms): from 20 s (1 face) to 1.8 min (15 faces) on 16 vCPUs, summing to 2.6 min.", "r²SCAN relaxation in a fixed cell, 6 runs (spin-polarised, cell with vacuum): from 28 s (10 atoms, 100 k-points, 4 steps) to 5.9 min (30 atoms, 20 k-points, 5 steps) on 16 vCPUs, summing to 20 min.", "r²SCAN single point, 9 runs (spin-polarised): from 25 s (10 atoms, 225 k-points, cell with vacuum) to 8.4 min (40 atoms, 45 k-points, cell with vacuum) on 16 vCPUs, summing to 26 min.", "Together these used 13 vCPU-hours.", "These runs were for 5 cuts of its faces together."]}}